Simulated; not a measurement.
{"formula": "MgCuSb", "space_group": "F-43m", "property": "phonon spectrum", "method": {"name": "harmonic phonons by finite displacements in r²SCAN", "program": "The DFT code for the forces and phonopy 4.13 for the interpolation, with our own scripts for the force constants and sums", "known_error": "In our tests on crystals that r²SCAN makes metals without moments, the entropy at 298 K was typically 2% from the measured one and at worst 13% too low (13 crystals), the highest optical frequency at Γ, without any longitudinal shift, typically 4% and at worst 14% (14), and the zone's boundary wasn't tested."}, "notes": ["The force constants are from frozen waves at 6 distinct wavevectors, on a superlattice that is at least 12 Å across.", "The electrons are smeared by 0.15 eV, which weakens any anomaly that comes from the Fermi surface.", "The sums over the modes are given whether or not the crystal survives to each temperature, and leave out anharmonicity, thermal expansion and the electrons' part.", "The k-points can move a metal's low modes far: in our tests a denser mesh raised one by half in one metal, and made a large imaginary one real in another.", "An instability that the Fermi surface causes between the calculated wavevectors could be missed, as could a weak one to a uniform strain.", "The Debye temperature is that of a Debye spectrum with the same mean frequency, and can lie far from the usual one, which rests on the sound waves.", "The dispersion's lines are in the reciprocal axes of the conventional cell, and run from Γ up to the wave that doubles the primitive cell. A point with * is interpolated, which is least sure for the lowest branches, and can make a real mode imaginary.", "The values leave out spin–orbit coupling."], "structure": {"cell": {"a": 6.186}, "sites": [["Mg", "4a", 0, 0, 0], ["Cu", "4c", 0.25, 0.25, 0.25], ["Sb", "4b", 0.5, 0.5, 0.5]], "relaxed_in": "r²SCAN", "starting_structure": "a measured one from the Crystallography Open Database"}, "values": {"has_imaginary_modes": false, "highest_frequency_cm-1": 273, "optical_frequencies_at_gamma_cm-1": [166, 166, 166, 214, 214, 214], "frequencies_at_zone_boundary_cm-1": {"L": [70, 70, 140, 148, 148, 158, 226, 226, 273], "X": [96, 96, 123, 123, 124, 160, 224, 231, 231]}, "dispersion_cm-1": {"(ζ, 0, 0)": {"ζ = 0": [0, 0, 0, 166, 166, 166, 214, 214, 214], "ζ = 1/4*": [37, 37, 60, 161, 161, 168, 218, 218, 222], "ζ = 1/2": [65, 65, 107, 149, 149, 168, 225, 225, 230], "ζ = 3/4*": [85, 85, 130, 134, 134, 159, 228, 230, 230], "ζ = 1": [96, 96, 123, 123, 124, 160, 224, 231, 231]}, "(ζ, ζ, 0)": {"ζ = 0": [0, 0, 0, 166, 166, 166, 214, 214, 214], "ζ = 1/4*": [44, 52, 84, 159, 160, 163, 218, 220, 232], "ζ = 1/2": [78, 93, 123, 145, 148, 163, 223, 226, 245], "ζ = 3/4*": [97, 117, 122, 126, 129, 167, 224, 228, 235], "ζ = 1": [96, 96, 123, 123, 124, 160, 224, 231, 231]}, "(ζ, ζ, ζ)": {"ζ = 0": [0, 0, 0, 166, 166, 166, 214, 214, 214], "ζ = 1/8*": [29, 29, 56, 163, 164, 164, 216, 216, 223], "ζ = 1/4*": [52, 52, 105, 158, 159, 159, 220, 220, 243], "ζ = 3/8*": [65, 65, 135, 152, 152, 155, 224, 224, 264], "ζ = 1/2": [70, 70, 140, 148, 148, 158, 226, 226, 273]}}, "density_of_states": {"bin_width_cm-1": 20, "percent_of_modes": [0, 1, 2, 7, 10, 6, 17, 15, 9, 0, 2, 26, 5, 1]}, "mean_frequency_cm-1": 159, "mean_frequency_by_element_cm-1": {"Mg": 208, "Cu": 144, "Sb": 124}, "debye_temperature_of_the_mean_frequency_K": 304, "widest_gap_cm-1": 44, "branch_groups": [{"branches": 6, "range_cm-1": [0, 170], "kinetic_energy_percent": {"Sb": 47, "Cu": 41, "Mg": 11}}, {"branches": 3, "range_cm-1": [214, 273], "kinetic_energy_percent": {"Mg": 78, "Cu": 17}}], "zero_point_energy_meV_per_atom": 29.5, "vibrational_free_energy_meV_per_atom": {"50 K": 29, "100 K": 25, "200 K": 6, "298 K": -25, "600 K": -161, "1000 K": -402}, "vibrational_entropy_J_per_K_mol_atoms": {"50 K": 3.2, "100 K": 11.4, "200 K": 25.1, "298 K": 34.3, "600 K": 51.2, "1000 K": 63.8}, "isochoric_heat_capacity_J_per_K_mol_atoms": {"50 K": 7.3, "100 K": 16.4, "200 K": 22.2, "298 K": 23.6, "600 K": 24.6, "1000 K": 24.8}, "isochoric_specific_heat_at_298_K_J_per_g_K": 0.338, "mean_on_site_force_constant_N_per_m": {"Mg": 65, "Cu": 87, "Sb": 122}, "rms_displacement_along_one_axis_at_298_K_Å": {"Mg": 0.105, "Cu": 0.096, "Sb": 0.079}, "rms_displacement_along_one_axis_at_0_K_Å": {"Mg": 0.061, "Cu": 0.046, "Sb": 0.036}}, "ground_state": {"method": "r²SCAN", "program": "dft", "energy_above_hull_meV_per_atom": 0, "magnetic_order": "none"}, "notes_on_the_results": {"notes": ["The zone's boundary is listed only where a wave doubles the cell. The softest mode there has 53% of its kinetic energy on Sb and 41% on Cu, and moves the atoms mostly across the wavevector. Cu moves furthest."]}, "run_times": {"this_property": ["r²SCAN single point (3 atoms, 3,456 k-points): 11 s on 4 vCPUs (AMD EPYC).", "r²SCAN single point, 14 runs: from 16 s (3 atoms, 3,456 k-points) to 84 s (12 atoms, 864 k-points) on 16 vCPUs (AMD EPYC), summing to 10 min.", "phonopy, phonon spectrum and thermal properties from given force constants (3 atoms): 2 s on 4 vCPUs (AMD EPYC).", "phonopy, phonon density of states from given force constants (3 atoms): 2 s on 4 vCPUs (AMD EPYC).", "phonopy, phonon dispersion from given force constants (3 atoms): 2 s on 4 vCPUs (AMD EPYC).", "Together these used 2.8 vCPU-hours."]}}